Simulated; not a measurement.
{"formula": "RaHfAs2", "space_group": "R-3m", "property": "electric field gradients and quadrupole couplings", "method": {"name": "r²SCAN+rVV10", "program": "dft", "known_error": "In our tests on 74 crystals, 83 quadrupole couplings of various elements lay typically 10% from the measured ones, and within 25% four times in five, though small ones can be far off."}, "notes": ["The gradients are for atoms at rest. Vzz is the tensor's principal value of largest size. A coupling is the size of eQVzz/h, for the isotope's tabulated quadrupole moment Q (Stone, IAEA, INDC(NDS)-0833, 2021).", "Spin–orbit coupling is left out, which can move the gradients at and beside Hf. In our tests it moved some heavy elements' by next to nothing, and Bi's in Bi₂Se₃ by over half.", "We haven't compared a gradient at Ra with measurement, so the known error doesn't cover it.", "The remaining notes are on the crystal's structure and ground state.", "Nearly all the compounds of Ra from which the hull is built are copies of like elements' compounds, so a missing competing phase is likelier than usual."], "caution": "Some of these results are doubtful; see the notes after them.", "values": {"sites": {"Ra": {"Vzz_1e21_V_per_m2": -28.4, "asymmetry": 0.0}, "Hf": {"Vzz_1e21_V_per_m2": -2.12, "asymmetry": 0.0, "isotope": "177Hf", "quadrupole_coupling_size_MHz": 173, "highest_NQR_line_MHz": 37.0}, "As": {"Vzz_1e21_V_per_m2": -0.67, "asymmetry": 0.0, "Vzz_axis": "along c", "isotope": "75As", "quadrupole_coupling_size_MHz": 5.07, "highest_NQR_line_MHz": 2.54}}}, "structure": {"cell": {"a": 4.093, "c": 22.644}, "sites": [["Ra", "3a", 0, 0, 0], ["Hf", "3b", 0, 0, 0.5], ["As", "6c", 0, 0, 0.2302]], "relaxed_in": "r²SCAN+rVV10", "starting_structure": "a guess, made by putting other elements into another crystal's structure, with its cell estimated from like compounds, by learned potentials and a fit to DFT's volumes"}, "ground_state": {"method": "r²SCAN+rVV10", "program": "dft", "energy_above_hull_meV_per_atom": 24, "magnetic_order": "none"}, "notes_on_the_results": {"notes": ["By Löwdin's projections, As's p orbital along the axis of Vzz holds 1.30 electrons, and the two across it 1.31 each on average. These counts move charge from anions to cations, so they compare only between sites with like neighbours, and to about 0.03 electron. In our tests an imbalance of under 0.2 electron followed the gradient poorly.", "At Ra and Hf, a coarser mesh of k-points may change the gradient by up to a quarter, or by 0.04 × 10²¹ V/m² where it is small."]}, "run_times": {"this_property": ["r²SCAN+rVV10 single point with electric field gradients, 2 runs (4 atoms): 18 s (4,000 k-points) and 29 s (10,800 k-points) on 16 vCPUs (Intel Xeon).", "r²SCAN+rVV10 single point (4 atoms, 2,048 k-points): 47 s on 4 vCPUs (Intel Xeon).", "Together these used 16 vCPU-minutes."]}}